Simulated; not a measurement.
{"formula": "NaOH", "space_group": "Cmcm", "property": "refractive index and optical absorption", "method": {"name": "r²SCAN+rVV10 by independent particles, moved to HSE06's gap, without excitons, local fields, phonons or spin–orbit coupling", "program": "dft", "known_error": "In our tests on 54 crystals with direct gaps over 1.2 eV, it missed the refractive index measured below the gap by 3% on average, while Abbe numbers were about a quarter too high, and absorption near the edge was often only half the measured."}, "notes": ["Local fields would lower the index and the absorption most for light polarised perpendicular to its layers. In our tests on four layered semiconductors, that index less the one within the layers was 0.2 to 0.6 too high, so a large birefringence may be half the real one, and a small one many times too small or of the wrong sign.", "The remaining notes are on the crystal's structure and ground state.", "A real form can lie above another if it is made at high pressure or temperature. DFT can also misrank two forms, as r²SCAN puts rutile above anatase, and hcp Co above bcc.", "The gap in r²SCAN+rVV10 is typically 20 to 30% too narrow, by our tests."], "values": {"refractive_index_at_long_wavelengths": 1.48, "electronic_permittivity": 2.19, "refractive_index_at_589_nm": 1.5, "refractive_index_at_589_nm_by_polarisation": {"along a": 1.47, "along b": 1.53, "along c": 1.49}, "birefringence_at_long_wavelengths": 0.058, "birefringence_at_589_nm": 0.054, "abbe_number": 43, "onset_of_direct_absorption_at_1_per_μm_eV": 4.94, "onset_above_band_gap_eV": 0.03, "onset_of_direct_absorption_at_10_per_μm_eV": 5.74, "direct_absorption_at_589_nm_per_μm": 0, "efficiency_of_an_ideal_solar_cell_0.5_μm_thick_by_direct_absorption_percent": 0.0}, "measured": ["Measured: refractive index 1.47 (orthorhombic, at 589 nm, middle principal value).", "Measured: refractive index 1.457 (orthorhombic, at 589 nm, least principal value).", "Measured: refractive index 1.472 (orthorhombic, at 589 nm, greatest principal value)."], "structure": {"cell": {"a": 3.368, "b": 10.839, "c": 3.357}, "sites": [["Na", "4c", 0, 0.1597, 0.25], ["O", "4c", 0, 0.3697, 0.25], ["H", "4c", 0, 0.4585, 0.25]], "relaxed_in": "r²SCAN+rVV10", "starting_structure": "a calculated one from the Materials Project"}, "ground_state": {"method": "r²SCAN+rVV10", "program": "dft", "energy_above_hull_meV_per_atom": 12, "magnetic_order": "none"}, "notes_on_the_results": {"notes": ["Every transition is moved up by 1.20 eV, which makes the least direct gap 4.92 eV, as in HSE06. That is also its band gap.", "The transition across r²SCAN+rVV10's least direct gap, at Γ, is allowed: its Kane energy 2|p|²/m is 1.71 eV, as a mean over polarisations (0.00 along a, 0.00 along b and 5.1 along c).", "Some polarisation reaches 1 per μm at 4.92 eV, and at 6.03 eV all of them do, a spread of 1.12 eV. By axis, it is first reached at 5.17 eV along a, 6.03 eV along b and 4.92 eV along c.", "Up to 12 eV, the mean ε₂, smoothed, has peaks of 0.81 at 6.6 eV and 1.4 at 10.8 eV.", "The onsets share the error of HSE06's gap. In our tests on crystals other than halides to which it gave 4 to 6 eV, HSE06 missed 14 measured band gaps by 0.4 eV on average, nearly always too narrow, and 28 edges of absorption by as much, either way.", "The remaining notes are on the crystal's structure and ground state.", "The crystal lies 12 meV per atom above another structure of this formula, one from the Materials Project in space group Pbcm."]}, "run_times": {"this_property": ["HSE06 single point with band energies (6 atoms, 100 k-points, bands at 3 k-points): 6 s on 16 vCPUs (AMD EPYC).", "r²SCAN+rVV10 single point with independent-particle optics, 2 runs (6 atoms, 280 k-points): 8 s (1 k-point for the optics, 11 empty bands) and 22 s (16 empty bands) on 4 vCPUs (AMD EPYC).", "Together these used 3.6 vCPU-minutes."]}}